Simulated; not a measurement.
{"formula": "Ba2Zn2Bi2O", "space_group": "P6_3/mmc", "property": "vacancy", "of": {"defect": "O vacancy", "charge": 0}, "method": {"name": "r²SCAN+rVV10 supercell, relaxed in a fixed cell", "program": "dft", "known_error": "In 25 pure metals the vacancy's energy was 0.3 eV from the measured one on average and up to 1.1 eV off, and O's in twelve oxides 0.8 eV and up to 1.9; no alloy or metallic compound was checked, and of magnetic compounds only two oxides, whose O vacancies were 0.3 and 0.9 eV too high."}, "notes": ["It is in a supercell of 56 atoms that repeats every 9.3 Å.", "In the compound the chemical potential of O is at most its element's, and wherever it is lower, the vacancy costs less by as much.", "Only the neutral defect was calculated, though in a crystal with a gap a charged one may cost less.", "The values leave out spin–orbit coupling.", "The remaining notes are on the crystal's structure and ground state.", "Without spin–orbit coupling, the gap in r²SCAN+rVV10 of a compound of Pb, Bi or Po can be far wider than the real one, as it is in PbTe and Bi₂Te₃."], "caution": "Some of these results are doubtful; see the notes after them.", "values": {"formation_energy_with_its_atom_put_in_its_element_eV": 4.15, "element_as": "O₂ molecules", "change_of_net_moment_muB": null}, "structure": {"cell": {"a": 4.666, "c": 20.284}, "sites": [["Ba", "2a", 0, 0, 0], ["Ba", "2b", 0, 0, 0.25], ["Zn", "4f", "1/3", "2/3", 0.1515], ["Bi", "4f", "1/3", "2/3", 0.6126], ["O", "2c", "1/3", "2/3", 0.25]], "relaxed_in": "r²SCAN+rVV10", "starting_structure": "a guess, made by putting other elements into another crystal's structure, and relaxing or resizing it with learned potentials"}, "ground_state": {"method": "r²SCAN+rVV10", "program": "dft", "energy_above_hull_meV_per_atom": 0, "magnetic_order": "none"}, "notes_on_the_results": {"notes": ["With no atom moved, it would take 4.50 eV in a run without spin, and perhaps far less with spin.", "Relaxing moves the nearest atoms: 2 Zn by 0.56 Å inwards. The only distance that shortens by 0.4 Å or more, to under 3.6 Å, is Zn–Zn, from 4.00 to 2.87 Å.", "Its cell was run without spin, so no moment was looked for. The crystal's gap in r²SCAN+rVV10 is 0.10 eV, and the vacancy leaves no level deep in it, and no free electrons or holes. Its filled levels lie in the valence band or near it, so any electrons that it frees lie that low, which doesn't rule out a deep donor.", "A learned potential (PET-OMat) gave DFT its first guess, and found no other low minimum by pushing the atoms around this vacancy. From the undistorted crystal, DFT reached the same energy."]}, "run_times": {"this_property": ["The learned potential PET-OMat, relaxations of a supercell with a vacancy (55 atoms, 1 defect position): 26 s on 16 vCPUs (AMD EPYC).", "r²SCAN+rVV10 relaxation in a fixed cell, 3 runs (18 k-points): from 37 s (55 atoms, 4 steps) to 56 s (55 atoms, 7 steps) on 16 vCPUs (AMD EPYC), summing to 2.2 min.", "r²SCAN+rVV10 single point, 3 runs: from 14 s (14 atoms, 588 k-points) to 89 s (55 atoms, 147 k-points) on 16 vCPUs (AMD EPYC), summing to 2.1 min.", "r²SCAN+rVV10 single point (14 atoms, 72 k-points): 13 s on 4 vCPUs (AMD EPYC).", "Together these used 77 vCPU-minutes.", "Its runs, timed or not, include those on the perfect crystal, but not any shared ones behind its element's energy."]}}